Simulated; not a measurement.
{"material": "amorphous SiO₂/largely crystalline HfO₂ with an oxide layer of 50% Y and 50% Zr", "family": "dipole layers between amorphous silica and largely crystalline hafnia", "design": {"dopant": "Y", "codopant": "Zr", "share": 50}, "added_cations_1e14_per_cm2": {"Y": 3.63, "Zr": 3.63}, "method": "Learned potentials made this structure. NEP89 quenched the two films, and PET-MAD relaxed them, and then, with every mass set to 25 u, melted the middle of the stack at 5000 K, held it at 3200 K for 4.5 ps, cooled it to 1400 K in 9 ps and then to 100 K, and relaxed it. r²SCAN at 500 eV (PAW, Γ point, dipole correction) then relaxed it for up to 12 steps, towards 0.12 eV/Å. Atoms tagged 0 stayed where the potentials put them, and those tagged 2 moved as one body. The undoped stacks' and crystalline oxides' values were calculated beforehand in the DFT code, with the same PAW files. A threshold shift is the vacuum step of a blank, which is the same stack with a layer of HfO₂, less this stack's.", "check_against_measurements": "This method missed its check: for six elements, differences between mean shifts were 0.32 V off, where 0.25 was allowed and predicting no change gives 0.44. That supports a large change's direction, and not its size. The other quantities are unchecked. Measured with Y alone, in other stacks: −0.14 V for 0.1 nm of its oxide, and −0.22 V for 0.7 nm (Zheng et al., IEEE Transactions on Electron Devices, 2022). No measured shift was compared for Zr.", "limits": "There is no silicon channel, gate metal or fixed charge, and the layer was put at the interface by hand. The potentials have no explicit long-range electrostatics. PET-MAD's energies favour large dipoles more than r²SCAN's do, so it probably exaggerates differences between layers. The slab's free faces can set its gap. The melt's height is fixed by an assumed volume for each oxide, which the added thickness mostly repeats.", "note": "This is one small glass. Its step scatters from glass to glass by 0.6 to 1.2 V, depending on the layer, so only the mean of many is a prediction. A state's shares are as the DFT code divides it among the atoms, and another division would give other shares.", "zero_of_the_shifts": "The blank only adds HfO₂ to HfO₂, which should shift nothing, yet its vacuum step lies 0.26 ± 0.05 V from that of the stack with no layer, for an unknown cause. So the zero of these shifts is unsure by about that much, and those from the blank were mostly more negative than the measured ones.", "threshold_shift_of_all_cells_V": {"mean": -0.286, "standard_error": 0.068, "cells": 128, "mean_from_the_stack_with_no_layer": -0.021}, "r2SCAN": {"vacuum_step_hafnia_less_silica_eV": -0.878, "slab_gap_eV": 3.934, "highest_filled_state_shares": {"O": 0.96, "Si": 0.0, "Hf": 0.04, "Y": 0.0, "Zr": 0.0}, "lowest_empty_state_shares": {"O": 0.36, "Si": 0.02, "Hf": 0.16, "Y": 0.04, "Zr": 0.41}, "threshold_shift_V": -0.693, "largest_force_left_eV_per_angstrom": 0.101, "dopants": {"Y": {"effective_coordination_number": 5.02, "oxygen_bond_angstrom": 2.259, "share_of_its_oxygens_on_Si": 0.55, "share_of_its_oxygens_on_Hf": 0.41}, "Zr": {"effective_coordination_number": 4.91, "oxygen_bond_angstrom": 2.066, "share_of_its_oxygens_on_Si": 0.58, "share_of_its_oxygens_on_Hf": 0.37}}, "Si_O_Si_bridges": 39, "oxygens_on_one_Si": 18, "O_O_bonds": 0}, "structure_from_the_learned_potentials": {"cell_angstrom": [10.5, 10.5, 29.0], "elements": "O Si Si O O Si Si O O Si O O O O O O Si Si O O O O O Si O O O O O Si O O Si Si Si O O O O O Si O Si O O Si O Si O O O O O O Si Si Si O Si O Si O O O O O Si Si Si O O O O O O O Hf O O Hf Hf O Hf O Hf O O Hf O O O Hf O O Hf O Hf O O Hf O O O O Hf O O O Hf Hf O O O Hf O Hf O Hf O O O Hf O Hf O Hf O O O Hf O O Hf O O Hf O Hf O O O Hf O O O O Y O O O Zr O O O Zr O Zr O Y Y O Y O O O Zr", "tags": "0111011010010010000011001111000001011000110100110100011000110100110110001221211212112121121222211112112222122112222121112112211212111221221121221111111111111111111111", "positions_angstrom": [[3.617, 1.126, 7.255], [0.901, 2.78, 10.158], [9.386, 10.006, 15.423], [7.986, 0.982, 10.029], [2.63, 7.328, 5.429], [5.847, 5.478, 14.736], [4.201, 0.876, 13.994], [6.095, 4.151, 5.666], [6.661, 4.21, 14.132], [1.507, 3.139, 6.051], [9.418, 0.23, 5.882], [1.905, 8.229, 9.848], [2.141, 4.634, 5.812], [0.182, 6.115, 5.874], [6.171, 2.959, 10.078], [10.441, 2.784, 5.719], [6.279, 2.517, 5.856], [1.749, 6.162, 6.205], [7.219, 9.412, 6.734], [8.988, 1.961, 7.805], [4.042, 10.24, 12.843], [0.192, 4.06, 9.343], [2.459, 2.173, 5.155], [8.832, 9.543, 6.835], [5.109, 5.95, 13.345], [4.587, 8.536, 10.872], [0.797, 8.543, 12.134], [10.191, 5.896, 16.571], [9.32, 8.074, 6.439], [2.61, 7.685, 8.524], [4.846, 8.746, 6.196], [6.202, 2.205, 7.455], [6.778, 5.261, 6.656], [0.421, 8.1, 13.652], [9.443, 6.507, 6.81], [0.01, 1.435, 9.874], [7.184, 2.334, 12.26], [1.699, 2.822, 7.646], [9.465, 6.393, 8.442], [7.808, 2.2, 5.404], [1.424, 7.443, 11.153], [5.915, 6.238, 10.536], [3.26, 8.761, 5.972], [0.398, 6.246, 10.759], [5.09, 1.649, 5.139], [9.194, 1.832, 6.181], [2.443, 2.198, 9.809], [5.219, 9.659, 11.845], [9.324, 9.931, 8.334], [8.715, 5.021, 10.854], [3.969, 6.852, 8.838], [2.619, 8.9, 7.45], [6.53, 4.688, 8.156], [0.839, 3.315, 11.696], [6.786, 1.605, 10.867], [3.077, 2.262, 8.282], [6.088, 8.315, 7.102], [6.265, 6.781, 6.611], [9.869, 5.417, 9.758], [0.01, 10.068, 16.57], [3.602, 1.123, 5.624], [5.66, 0.481, 10.986], [8.343, 5.433, 6.312], [1.749, 6.509, 7.812], [8.696, 0.877, 14.924], [3.861, 2.395, 13.687], [5.746, 3.326, 8.533], [9.246, 0.924, 9.025], [5.169, 7.431, 9.811], [5.972, 8.356, 8.734], [3.092, 10.142, 5.122], [4.138, 3.494, 8.382], [5.81, 4.173, 18.777], [0.198, 7.897, 21.855], [0.246, 9.649, 23.81], [7.172, 9.648, 20.284], [1.612, 9.647, 22.335], [9.45, 5.994, 19.936], [5.787, 0.792, 14.542], [6.861, 2.64, 22.353], [8.552, 7.852, 19.923], [5.45, 0.895, 21.865], [3.068, 9.125, 16.075], [2.235, 2.47, 20.148], [9.453, 4.391, 23.445], [10.0, 7.774, 18.268], [8.305, 9.644, 23.875], [7.882, 4.688, 19.57], [0.888, 2.734, 16.418], [7.972, 4.39, 22.066], [6.847, 6.621, 15.366], [6.861, 6.141, 22.353], [3.048, 9.645, 23.869], [8.307, 6.144, 23.875], [1.612, 2.646, 22.332], [4.984, 1.07, 18.894], [3.078, 7.857, 19.663], [1.762, 7.997, 14.628], [7.554, 2.658, 20.015], [6.864, 9.642, 22.348], [1.88, 9.633, 20.199], [9.623, 9.598, 19.924], [5.491, 2.64, 23.825], [5.446, 4.39, 21.867], [1.611, 6.147, 22.334], [2.727, 7.897, 22.051], [10.113, 3.958, 18.61], [7.976, 7.892, 22.061], [9.451, 7.893, 23.445], [6.08, 2.404, 17.889], [2.236, 4.579, 17.994], [5.447, 7.886, 21.866], [8.306, 2.64, 23.878], [9.453, 0.894, 23.444], [5.492, 6.139, 23.826], [0.557, 9.795, 18.481], [0.196, 4.396, 21.853], [3.288, 0.723, 19.892], [8.209, 8.93, 15.852], [4.183, 7.935, 14.939], [0.248, 2.646, 23.81], [1.166, 2.606, 18.422], [4.965, 9.432, 16.813], [4.194, 4.394, 23.447], [5.49, 9.643, 23.816], [0.462, 5.853, 18.572], [10.169, 1.259, 18.814], [2.73, 0.895, 22.049], [4.358, 2.935, 16.987], [4.194, 7.893, 23.447], [7.022, 6.289, 20.286], [1.94, 4.824, 14.178], [8.483, 0.81, 19.845], [2.725, 4.399, 22.051], [0.247, 6.144, 23.811], [5.972, 9.633, 18.554], [0.2, 0.9, 21.853], [4.196, 0.893, 23.445], [1.722, 6.416, 20.068], [4.279, 6.744, 18.576], [7.978, 0.893, 22.058], [4.217, 4.951, 17.801], [3.049, 2.646, 23.862], [3.049, 6.147, 23.866], [7.359, 8.032, 18.257], [2.57, 6.686, 12.032], [9.433, 3.804, 16.354], [4.403, 9.369, 19.791], [6.388, 9.058, 12.755], [7.361, 0.64, 18.163], [7.313, 2.19, 14.364], [4.521, 5.239, 15.734], [3.156, 0.439, 15.208], [10.017, 9.323, 14.114], [8.473, 7.019, 16.797], [9.406, 3.73, 14.125], [0.184, 4.693, 13.015], [2.168, 0.726, 18.189], [6.752, 4.745, 11.704], [6.21, 8.862, 14.844], [7.931, 5.251, 17.637], [2.793, 3.085, 15.403], [2.193, 8.464, 17.84], [10.254, 6.625, 13.573], [7.353, 2.792, 16.332], [3.173, 6.459, 13.87]]}, "structure_after_r2SCAN": {"cell_angstrom": [10.5, 10.5, 29.0], "elements": "O Si Si O O Si Si O O Si O O O O O O Si Si O O O O O Si O O O O O Si O O Si Si Si O O O O O Si O Si O O Si O Si O O O O O O Si Si Si O Si O Si O O O O O Si Si Si O O O O O O O Hf O O Hf Hf O Hf O Hf O O Hf O O O Hf O O Hf O Hf O O Hf O O O O Hf O O O Hf Hf O O O Hf O Hf O Hf O O O Hf O Hf O Hf O O O Hf O O Hf O O Hf O Hf O O O Hf O O O O Y O O O Zr O O O Zr O Zr O Y Y O Y O O O Zr", "tags": "0111011010010010000011001111000001011000110100110100011000110100110110001221211212112121121222211112112222122112222121112112211212111221221121221111111111111111111111", "positions_angstrom": [[3.617, 1.126, 7.255], [0.897, 2.753, 10.136], [9.285, 9.994, 15.29], [7.983, 0.985, 10.025], [2.63, 7.328, 5.429], [5.743, 5.488, 14.646], [4.127, 0.887, 13.915], [6.095, 4.151, 5.666], [6.566, 4.214, 14.073], [1.507, 3.139, 6.051], [9.418, 0.23, 5.882], [1.88, 8.236, 9.824], [2.141, 4.634, 5.812], [0.182, 6.115, 5.874], [6.164, 2.955, 10.064], [10.441, 2.784, 5.719], [6.279, 2.517, 5.856], [1.749, 6.162, 6.205], [7.219, 9.412, 6.734], [8.988, 1.961, 7.805], [4.018, 10.22, 12.792], [0.182, 4.027, 9.311], [2.459, 2.173, 5.155], [8.832, 9.543, 6.835], [5.013, 5.971, 13.263], [4.574, 8.525, 10.849], [0.703, 8.516, 12.049], [10.052, 5.876, 16.442], [9.32, 8.074, 6.439], [2.61, 7.685, 8.524], [4.846, 8.746, 6.196], [6.202, 2.205, 7.455], [6.778, 5.261, 6.656], [0.272, 8.079, 13.55], [9.443, 6.507, 6.81], [0.022, 1.4, 9.853], [7.14, 2.316, 12.231], [1.699, 2.822, 7.646], [9.465, 6.393, 8.442], [7.808, 2.2, 5.404], [1.399, 7.427, 11.112], [5.942, 6.236, 10.504], [3.26, 8.761, 5.972], [0.41, 6.198, 10.722], [5.09, 1.649, 5.139], [9.194, 1.832, 6.181], [2.446, 2.183, 9.803], [5.206, 9.663, 11.798], [9.324, 9.931, 8.334], [8.731, 4.987, 10.845], [3.969, 6.852, 8.838], [2.619, 8.9, 7.45], [6.53, 4.688, 8.156], [0.808, 3.278, 11.669], [6.76, 1.591, 10.838], [3.077, 2.262, 8.282], [6.088, 8.315, 7.102], [6.265, 6.781, 6.611], [9.871, 5.387, 9.732], [-0.022, 9.988, 16.376], [3.602, 1.123, 5.624], [5.617, 0.48, 10.916], [8.343, 5.433, 6.312], [1.749, 6.509, 7.812], [8.649, 0.914, 14.859], [3.826, 2.407, 13.578], [5.746, 3.326, 8.533], [9.241, 0.918, 9.021], [5.172, 7.426, 9.803], [5.972, 8.356, 8.734], [3.092, 10.142, 5.122], [4.138, 3.494, 8.382], [5.646, 4.164, 18.63], [-0.093, 7.852, 21.69], [-0.044, 9.603, 23.645], [6.957, 9.611, 20.145], [1.322, 9.602, 22.17], [9.26, 5.96, 19.773], [5.691, 0.784, 14.512], [6.57, 2.595, 22.189], [8.358, 7.803, 19.802], [5.159, 0.85, 21.7], [2.859, 9.16, 15.978], [2.009, 2.418, 20.0], [9.162, 4.346, 23.281], [9.845, 7.748, 18.141], [8.014, 9.599, 23.71], [7.689, 4.662, 19.397], [0.723, 2.686, 16.266], [7.682, 4.345, 21.902], [6.735, 6.648, 15.243], [6.57, 6.096, 22.188], [2.757, 9.6, 23.705], [8.016, 6.099, 23.71], [1.321, 2.601, 22.168], [4.801, 1.053, 18.794], [2.896, 7.804, 19.547], [1.597, 7.982, 14.54], [7.353, 2.616, 19.792], [6.574, 9.597, 22.184], [1.656, 9.585, 20.05], [9.411, 9.559, 19.772], [5.2, 2.595, 23.661], [5.155, 4.344, 21.702], [1.32, 6.102, 22.17], [2.436, 7.852, 21.886], [9.937, 3.909, 18.459], [7.685, 7.847, 21.897], [9.16, 7.848, 23.28], [5.921, 2.364, 17.79], [2.065, 4.531, 17.852], [5.156, 7.841, 21.702], [8.015, 2.595, 23.714], [9.163, 0.848, 23.279], [5.201, 6.093, 23.661], [0.365, 9.725, 18.347], [-0.095, 4.35, 21.689], [3.092, 0.678, 19.76], [8.085, 8.964, 15.753], [4.013, 7.948, 14.882], [-0.042, 2.601, 23.646], [0.971, 2.538, 18.263], [4.76, 9.46, 16.698], [3.904, 4.349, 23.282], [5.2, 9.597, 23.651], [0.291, 5.806, 18.433], [9.977, 1.192, 18.636], [2.439, 0.849, 21.884], [4.213, 2.911, 16.846], [3.904, 7.848, 23.282], [6.823, 6.255, 20.124], [1.806, 4.811, 14.108], [8.288, 0.761, 19.698], [2.435, 4.354, 21.886], [-0.044, 6.099, 23.647], [5.774, 9.595, 18.429], [-0.09, 0.855, 21.688], [3.905, 0.848, 23.281], [1.523, 6.372, 19.934], [4.093, 6.705, 18.451], [7.687, 0.848, 21.894], [4.048, 4.918, 17.667], [2.758, 2.6, 23.697], [2.758, 6.102, 23.702], [7.192, 8.016, 18.112], [2.551, 6.699, 11.986], [9.288, 3.796, 16.222], [4.188, 9.342, 19.652], [6.385, 9.103, 12.713], [7.17, 0.571, 18.017], [7.21, 2.172, 14.318], [4.414, 5.266, 15.634], [3.022, 0.477, 15.081], [9.832, 9.3, 13.949], [8.346, 7.028, 16.665], [9.271, 3.728, 13.993], [0.073, 4.685, 12.919], [2.014, 0.667, 18.03], [6.745, 4.751, 11.7], [6.058, 8.863, 14.783], [7.774, 5.264, 17.479], [2.634, 3.016, 15.274], [2.028, 8.408, 17.723], [10.104, 6.608, 13.469], [7.231, 2.776, 16.266], [3.073, 6.443, 13.845]]}, "run_times": ["melt and quench of 2 cells with the learned potential PET-MAD, 64 runs (166 atoms): 2,063 to 6,118 s each on 4 vCPUs (AMD EPYC, Intel Xeon).", "r²SCAN relaxation, 128 runs (166 atoms): 125 to 1,102 s each on 16 vCPUs (AMD EPYC, Intel Xeon).", "HSE06 single point, 4 runs (166 atoms): 423 to 1,475 s each on 16 vCPUs (AMD EPYC, Intel Xeon)."]}